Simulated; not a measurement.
{"material": "amorphous Hf₇₇Ge₉Ta₉Si₅ oxide", "family": "optical oxide films and glasses", "design": {"base": "Hf", "second": "Ta", "second_percent": 9, "third": "Si", "third_percent": 5, "fourth": "Ge", "fourth_percent": 9}, "nominal_atomic_percent": {"Ge": 2.96, "Hf": 25.29, "O": 67.16, "Si": 1.64, "Ta": 2.96}, "method": "One cell of this glass, which learned potentials quenched from the melt and DFT then relaxed. One cell's values scatter about the glass's. Springs kept the hot anions from pairing. So fast a quench leaves more disorder than a real glass has, and the composition may really crystallise or unmix. VASP then calculated the cells in r²SCAN+rVV10 at one k-point, without spin. A cell counts as relaxed if no force is over 0.15 eV/Å. A learned potential proposes how the ions follow a strain or a field, and directions in which it slides are pinned. That can leave one cell's modulus a fifth too high. The moduli are Voigt's averages, an upper bound. Neighbours are counted within 1.32 times the cation's usual distance to its three nearest anions, and their means are over the cations. The mean bond length averages each kind of bond's median. The formation energy is from the elements' crystals and molecules, whose runs had their own cutoff and k-meshes, with no correction. The electrons' responses are plain r²SCAN's. The spectrum is of independent electrons on a finer mesh, with the empty bands raised by HSE06's shift. Tauc's line is fitted where α is 30,000 to 200,000 per cm, and no gap is given where it ends well below the cells' lowest transitions. The index is at 633 nm, from ε∞ in a finite field, with that spectrum's dispersion.", "check_against_measurements": {"summary": "Against measurements on dense films and bulk glasses of oxides and oxynitrides, this method's mean error, and its root-mean-square error in a change, were: density 1% low and 5% (45 cases); Young's modulus 18% low and 21% (29 cases); index 1% high and 3% (34 cases); dielectric constant κ 3% low and 37% (76 cases); Tauc gap 13% low and 23% (31 cases, and 1 with no value). Over amorphous materials of all sorts, they were 1% high and 2% for 50 bond lengths, and 1% high and 13% for 53 coordination numbers. No formation energy or thermal conductivity was compared.", "properties": {"density": {"bar": "met", "least_change_taken_as_resolved": "12%"}, "Young's modulus": {"bar": "missed, with an error in a change of 21% (23% among films), against a bar of 11% and 64% for predicting no change", "least_change_taken_as_resolved": "26%"}, "refractive index": {"bar": "missed, with an error in a change of 4.1% among films, against a bar of 3.5% and 19% for predicting no change", "least_change_taken_as_resolved": "7%"}, "dielectric constant κ": {"bar": "missed, with an error in a change of 37% (45% among films), against a bar of 15% and 90% for predicting no change", "least_change_taken_as_resolved": "57%"}, "Tauc gap": {"bar": "missed, with an error in a change of 23%, against a bar of 9% and 39% for predicting no change", "least_change_taken_as_resolved": "26%"}, "mean bond length": {"bar": "missed, with an error in a change of 2.7% among films, against a bar of 2% and 22% for predicting no change", "least_change_taken_as_resolved": "4%"}, "mean coordination number": {"bar": "missed, with an error in a change of 13% (15% among films), against a bar of 10% and 69% for predicting no change", "least_change_taken_as_resolved": "17%"}}}, "atoms_in_the_cell": {"Ge": 3, "Hf": 25, "O": 65, "Si": 2, "Ta": 2}, "density_g_per_cm3": 8.474, "youngs_modulus_gpa": 118.211, "mean_coordination": 6.0, "mean_bond_length_angstrom": 2.051, "formation_energy_ev_per_atom": -3.448, "static_dielectric_constant": 17.481, "refractive_index": 2.03, "tauc_gap_ev": 5.345, "bulk_modulus_gpa": 110.498, "shear_modulus_gpa": 44.719, "electronic_dielectric_constant": 4.004, "hse06_gap_between_levels_at_gamma_ev": 5.049, "failures": [], "structure_from_the_learned_potential": {"cubic_cell_side_angstrom": 10.661, "positions_angstrom": {"Ge": [[4.451, 3.292, 10.212], [0.995, 5.538, 1.725], [1.893, 8.479, 5.532]], "Hf": [[8.804, 4.081, 4.884], [2.478, 10.478, 3.253], [7.224, 3.512, 1.742], [9.011, 0.45, 8.624], [1.205, 8.848, 9.049], [3.548, 3.01, 3.1], [5.766, 2.086, 5.001], [0.347, 2.209, 2.995], [10.004, 6.307, 6.959], [7.928, 3.56, 8.878], [5.699, 0.295, 8.463], [10.329, 7.366, 3.745], [4.278, 9.139, 0.289], [8.71, 0.619, 4.865], [5.497, 5.599, 3.994], [4.112, 7.706, 7.375], [1.931, 5.27, 9.181], [6.222, 6.142, 10.423], [5.309, 9.55, 4.008], [1.911, 5.068, 5.191], [10.164, 10.066, 1.239], [7.542, 7.592, 2.425], [9.522, 6.763, 10.331], [0.868, 1.643, 6.346], [3.638, 2.646, 7.352]], "O": [[6.925, 4.878, 5.25], [9.622, 0.6, 3.103], [1.184, 8.918, 3.992], [4.485, 1.838, 9.247], [4.232, 3.309, 5.519], [4.687, 9.241, 8.617], [8.769, 3.544, 2.955], [1.298, 9.999, 1.787], [6.687, 0.321, 4.443], [1.107, 5.545, 7.334], [7.707, 7.407, 0.378], [7.723, 2.359, 5.455], [6.239, 3.944, 7.751], [6.797, 9.573, 2.128], [5.843, 8.855, 6.07], [3.491, 9.403, 4.873], [2.085, 9.064, 7.173], [4.106, 9.601, 2.257], [8.686, 4.646, 7.045], [0.064, 10.464, 9.265], [2.764, 7.09, 8.73], [8.601, 3.61, 0.164], [10.601, 8.384, 0.108], [2.779, 6.947, 5.746], [7.505, 9.837, 7.819], [2.083, 5.91, 0.453], [1.875, 3.422, 6.49], [2.551, 9.486, 10.259], [5.172, 1.251, 6.792], [8.488, 6.575, 3.88], [10.543, 5.055, 9.798], [5.558, 6.625, 8.479], [9.714, 2.438, 8.776], [3.746, 4.278, 8.883], [3.649, 5.102, 3.747], [5.829, 7.603, 3.58], [2.42, 1.14, 7.425], [3.889, 3.414, 1.154], [8.419, 9.324, 5.346], [2.197, 1.661, 2.341], [1.342, 0.869, 4.637], [1.712, 3.56, 3.853], [8.375, 10.502, 0.083], [10.481, 1.542, 0.9], [10.046, 6.273, 1.612], [1.608, 3.185, 9.668], [7.911, 7.269, 6.855], [10.273, 7.488, 8.542], [5.782, 10.499, 10.576], [10.138, 2.511, 4.94], [0.08, 7.72, 5.743], [9.755, 0.593, 6.725], [5.155, 6.26, 6.076], [6.104, 4.006, 10.438], [9.321, 8.657, 2.523], [7.284, 1.604, 8.858], [6.614, 5.611, 1.966], [4.824, 7.291, 0.435], [4.301, 1.164, 3.803], [10.47, 5.27, 5.089], [1.335, 6.226, 3.303], [7.85, 5.7, 9.138], [6.903, 1.567, 1.548], [5.766, 3.474, 3.318], [0.531, 3.835, 1.588]], "Si": [[7.418, 8.81, 6.488], [7.014, 0.071, 0.977]], "Ta": [[10.617, 3.068, 10.465], [6.673, 5.645, 7.106]]}}, "structure_relaxed_by_dft": {"cubic_cell_side_angstrom": 10.635, "positions_angstrom": {"Ge": [[4.431, 3.284, 10.192], [1.013, 5.536, 1.728], [1.872, 8.468, 5.512]], "Hf": [[8.787, 4.056, 4.884], [2.476, 10.451, 3.236], [7.214, 3.515, 1.738], [8.985, 0.443, 8.613], [1.205, 8.828, 9.034], [3.536, 3.0, 3.116], [5.765, 2.083, 4.995], [0.34, 2.202, 2.988], [9.977, 6.291, 6.935], [7.9, 3.539, 8.856], [5.682, 0.287, 8.44], [10.297, 7.367, 3.704], [4.252, 9.117, 0.278], [8.701, 0.614, 4.854], [5.477, 5.589, 3.978], [4.116, 7.698, 7.331], [1.939, 5.277, 9.148], [6.197, 6.132, 10.387], [5.297, 9.535, 3.99], [1.911, 5.051, 5.192], [10.16, 10.052, 1.179], [7.52, 7.578, 2.411], [9.497, 6.743, 10.302], [0.87, 1.623, 6.343], [3.627, 2.638, 7.336]], "O": [[6.91, 4.857, 5.22], [9.596, 0.591, 3.083], [1.161, 8.908, 3.968], [4.467, 1.827, 9.226], [4.2, 3.301, 5.484], [4.671, 9.21, 8.608], [8.761, 3.525, 2.95], [1.306, 9.981, 1.769], [6.683, 0.327, 4.429], [1.118, 5.542, 7.302], [7.684, 7.393, 0.36], [7.713, 2.344, 5.476], [6.208, 3.908, 7.719], [6.77, 9.554, 2.131], [5.818, 8.838, 6.074], [3.473, 9.378, 4.867], [2.036, 9.069, 7.154], [4.093, 9.571, 2.25], [8.657, 4.621, 7.025], [0.034, 10.436, 9.353], [2.754, 7.101, 8.708], [8.591, 3.616, 0.166], [10.622, 8.321, 0.114], [2.767, 6.938, 5.744], [7.491, 9.799, 7.811], [2.085, 5.92, 0.443], [1.866, 3.402, 6.5], [2.541, 9.517, 10.22], [5.165, 1.254, 6.774], [8.462, 6.573, 3.877], [10.532, 5.047, 9.763], [5.54, 6.61, 8.442], [9.696, 2.433, 8.748], [3.748, 4.29, 8.857], [3.626, 5.092, 3.744], [5.82, 7.592, 3.584], [2.43, 1.114, 7.407], [3.885, 3.431, 1.165], [8.398, 9.291, 5.325], [2.2, 1.663, 2.336], [1.341, 0.869, 4.623], [1.694, 3.541, 3.866], [8.334, 10.469, 0.084], [10.458, 1.548, 0.906], [10.017, 6.252, 1.614], [1.631, 3.182, 9.629], [7.891, 7.24, 6.838], [10.238, 7.474, 8.512], [5.749, 10.477, 10.552], [10.105, 2.476, 4.941], [0.079, 7.691, 5.719], [9.74, 0.555, 6.724], [5.136, 6.238, 6.046], [6.095, 3.991, 10.405], [9.296, 8.641, 2.475], [7.266, 1.587, 8.844], [6.609, 5.595, 1.953], [4.809, 7.269, 0.448], [4.3, 1.148, 3.802], [10.446, 5.235, 5.087], [1.339, 6.216, 3.311], [7.82, 5.669, 9.1], [6.873, 1.576, 1.541], [5.753, 3.47, 3.316], [0.548, 3.833, 1.58]], "Si": [[7.402, 8.781, 6.477], [6.981, 0.075, 0.979]], "Ta": [[10.608, 3.068, 10.434], [6.657, 5.616, 7.083]]}}, "run_times": ["melt and quench on the learned potential PET-MAD-S 1.6 (with VASP's single points, to correct its pressure), 6 runs (97 to 101 atoms): 4,997 to 13,358 s each on 4 vCPUs (AMD EPYC, Intel Xeon).", "r²SCAN+rVV10 relaxation in VASP, 6 runs (97 to 101 atoms): 838 to 4,391 s each on 16 vCPUs (AMD EPYC, Intel Xeon).", "r²SCAN response to a field in VASP, 4 runs (97 to 101 atoms): 1,027 to 2,447 s each on 16 vCPUs (AMD EPYC, Intel Xeon).", "r²SCAN+rVV10 force constants in VASP, 4 runs (97 to 101 atoms): 886 to 1,942 s each on 16 vCPUs (AMD EPYC, Intel Xeon).", "r²SCAN+rVV10 elastic constants in VASP, 6 runs (97 to 101 atoms): 1,751 to 4,437 s each on 16 vCPUs (AMD EPYC).", "HSE06 levels in VASP, 4 runs (97 to 101 atoms): 177 to 385 s each on 16 vCPUs (AMD EPYC, Intel Xeon).", "r²SCAN optical spectrum in VASP, 4 runs (97 to 101 atoms): 836 to 1,036 s each on 16 vCPUs (AMD EPYC, Intel Xeon)."]}